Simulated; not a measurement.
{"formula": "La3Cu4Ga2", "space_group": "C2/m", "property": "optical response and colour of a metal", "method": {"name": "r²SCAN", "program": "dft", "known_error": "In our tests on 21 metals, its reflectance near 633 nm missed the measured one by 4 percentage points in the median, but by 19 to 28 in copper, TiN and AuAl₂, and in an earlier test by 38 in VN."}, "notes": ["The spectrum is that of independent particles, without local fields or spin–orbit coupling. The free electrons' damping isn't calculated, but taken as 0.1 eV. The transitions between bands are smeared by 0.1 eV, and their lifetimes, which would smooth peaks and dips, are left out.", "A reflectance is a flat surface's at normal incidence, and the colour is that of its mirror reflection in daylight. They and ε are means over polarisations. The film is free-standing and has that mean ε, and the sunlight is AM1.5G. The sphere is far smaller than the wavelength, and a value for a range is a mean over photon energy.", "r²SCAN puts the filled d bands of Cu too high, so any transitions from them begin too low, in a true metal by some tenths of an eV. r²SCAN misplaces the f levels of La, so the transitions from or to them are unreliable.", "The lowest plasmon is taken as the first energy at which ε₁ rises through zero with an ε₂ under 2, or under 5 if that zero is sharp. The strongest peak of energy loss can lie far higher. Over 8 eV ε₁ often grazes zero, so the plasmon can be many eV wide, and another zero could have counted. Its energy hasn't been tested against measurement."], "values": {"unscreened_plasma_energy_of_free_electrons_eV": 3.33, "least_unscreened_plasma_energy_over_polarisations_eV": 2.64, "polarisation_of_plasmon_and_onset": "in the direction in which the crystal conducts best", "lowest_plasmon_eV": 12.5, "interband_onset_eV": null, "reflectance_percent": {"450 nm": 48, "550 nm": 55, "633 nm": 60, "650 nm": 61}, "permittivity_at_633_nm": {"ε1": -7.2, "ε2": 15}, "interband_ε2": {"0.5 eV": 78, "0.75 eV": 61, "1 eV": 42, "1.25 eV": 30, "1.5 eV": 22, "2 eV": 15, "3 eV": 9.8, "5 eV": 7.2}, "plasmonic_quality_−ε1/ε2_at_633_nm": 0.47, "colour_CIELAB": {"L*": 79, "a*": 2, "b*": 7, "C*": 8}, "sunlight_absorbed_by_an_opaque_piece_percent": 38, "daylight_through_a_10_nm_film_percent": 33, "width_of_hyperbolic_range_eV": 0.0, "absorption_of_a_small_sphere_in_water_um2_per_um3": {"400 to 700 nm": 22, "700 to 1350 nm": 5.2}, "mean_interband_ε2_from_800_to_2500_nm": 45}, "structure": {"cell": {"a": 10.914, "b": 4.42, "c": 8.483, "beta": 111.74}, "sites": [["La", "2a", 0, 0, 0], ["La", "4i", 0.3596, 0, 0.3142], ["Cu", "4i", 0.0983, 0, 0.4193], ["Cu", "4i", 0.2749, 0, 0.9387], ["Ga", "4i", 0.3472, 0, 0.6838]], "relaxed_in": "r²SCAN", "starting_structure": "a calculated one from the Alexandria database"}, "ground_state": {"method": "r²SCAN", "program": "dft", "energy_above_hull_meV_per_atom": 36, "magnetic_order": "none"}, "notes_on_the_results": {"notes": ["The free electrons' plasma energy is 3.33 eV (3.8 along b, 3.5 at 9° from c and 2.6 nearly perpendicular to the bc plane). The plasmon is given for light polarised in the direction in which the crystal conducts best. That polarisation's ε₁ first rises through zero at 4.20 eV, but with an ε₂ of 6.1 that is too damped to count as a plasmon. The lowest zero that is sharp, or has little loss, is the plasmon at 12.50 eV.", "For light polarised in the direction in which the crystal conducts best, the ε₂ of the transitions between bands is already over 1 at 0.3 eV, the lowest energy that is looked at, so no onset is given. A clear window, in which it stays under 1 just above the plasmon, is looked for only where the plasmon lies under 5 eV.", "At 633 nm, depending on the polarisation, the reflectance runs from 57 to 65%, a contrast of 8 points.", "The absorption of a small sphere of it in water has no strong, clear peak between 0.5 and 5 eV, but rises to 69 μm² per μm³ by 5 eV. The sphere's plasmon needs ε₁ near −3.5 and a small ε₂.", "From 4.21 eV to 4.64 eV, ε₁ is negative for one polarisation and positive for another, and that is the widest of several such stretches. But to count as hyperbolic it has to be larger in size than ε₂ in both, and no such range is 0.05 eV wide. Within that stretch it comes nearest at 4.40 eV, where ε is −2.8 + 8.5i at 56° from a and 1.5 + 7.0i along b."]}, "run_times": {"this_property": ["r²SCAN single point with independent-particle optics (9 atoms, 375 k-points, 159 bands, k·p interpolation between the k-points): 69 s on 16 vCPUs (AMD EPYC)."]}}